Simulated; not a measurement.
{"formula": "MgSeO4", "space_group": "Pnma", "property": "point defect", "of": {"defect": "Ni on Mg's site"}, "method": {"name": "r²SCAN supercell at one k-point, searched from several starting structures in PBEsol, corrected for its size, and set against HSE06's band edges", "program": "VASP 6.6.1, with our DFT code for the band edges and the permittivity, and pydefect 0.10.1 for the correction", "known_error": "Twenty-nine levels of Ti to Cu, nearly all in tetrahedral semiconductors, were 0.2 eV from measured ones on average, but both in gaps of over 3.5 eV were 0.8 too high; formation energies were 0.5 eV off for Schottky and Frenkel pairs, nearly all in halides, and a like calculation of neutral oxygen vacancies was 0.8 eV off."}, "notes": ["Charges from +2 to −4 were calculated, in a supercell of 96 atoms whose images lie 11.3 Å apart. There, at one mean-value k-point, away from Γ, VASP relaxed 41 defect structures with PBEsol, and then, with r²SCAN, the best at each charge that the defect held. A relaxation stops, often at its first step in the second functional, once it is predicted to gain under 4 meV more in the first or 8 meV in the second, and that gain is counted. One that runs out of steps may have up to 50 meV left. The size correction (after Kumagai and Oba) uses a static permittivity of 7.2 to 8.5 by axis.", "An electron that might trap itself beside it wasn't sought. Only the nearest neighbours are listed, so longer bonds may be left out.", "The remaining notes are on the crystal's structure and ground state.", "The gap in r²SCAN is typically 20 to 30% too narrow, by our tests."], "caution": "Some of these results are doubtful; see the notes after them.", "structure": {"cell": {"a": 9.035, "b": 6.712, "c": 4.918}, "sites": [["Mg", "4a", 0, 0, 0], ["Se", "4c", 0.1808, 0.25, 0.4756], ["O", "4c", 0.1219, 0.25, 0.7941], ["O", "4c", 0.3644, 0.25, 0.4444], ["O", "8d", 0.1247, 0.0467, 0.3281]], "relaxed_in": "r²SCAN", "starting_structure": "a calculated one from the Materials Project"}, "values": {"stable_charges": null, "transition_levels": null, "formation_energy_with_fermi_level_at_valence_band_top_eV": null, "formation_energy_with_fermi_level_in_mid_gap_eV": null}, "ground_state": {"method": "r²SCAN", "program": "our DFT code", "energy_above_hull_meV_per_atom": 0, "magnetic_order": "none"}, "notes_on_the_results": {"notes": ["The band edges are HSE06's, by our DFT code, 5.6 eV apart. Aligned by the mean electrostatic potential, HSE06's valence-band top lies 0.87 eV below r²SCAN's, and its conduction-band bottom 0.48 eV above r²SCAN's, whose gap is 4.27 eV with the supercell's settings. Unless it is said below, a deep level stays put while those edges move, so its depth changes by that edge's shift.", "The defect's levels aren't settled, since at a charge of −2 and −4 a run didn't finish or didn't settle.", "The study goes on without counting those runs of the defect, so none of the numbers below is settled. As the Fermi level rises through the gap, the defect's charge goes from +2 to +1, then 0, then −4. (+2/+1) lies 0.20 eV above the valence-band top and 5.43 eV below the conduction-band bottom. (+1/0) lies 1.23 eV above the valence-band top and 4.40 eV below the conduction-band bottom. (0/−4) lies 4.89 eV above the valence-band top and 0.74 eV below the conduction-band bottom. It takes more than one electron at once (negative U), and there the charge −1 lies 0.01 eV higher, −2 lies 0.62 eV higher and −3 lies 0.32 eV higher.", "At a charge of 0, with two unpaired electrons and 87% of the atoms' spin on one Ni, it has 6 O at 1.97 to 2.21 Å, where Mg had 6 O at 1.99 to 2.25 Å. At a charge of +1, with one unpaired electron and 75% of the atoms' spin on one Ni, it has 6 O at 1.87 to 2.21 Å, where Mg had 6 O at 1.99 to 2.25 Å. At a charge of +2, it has 6 O at 1.87 to 2.01 Å, where Mg had 6 O at 1.99 to 2.25 Å. At a charge of −4, with two unpaired electrons and 83% of the atoms' spin on one Ni, it has 6 O at 1.95 to 2.29 Å, where Mg had 6 O at 1.99 to 2.25 Å, and lies 0.4 Å off the site, and 2 O atoms have moved 1.1 to 1.5 Å off their sites.", "Formation energy, not settled: 0.25 eV with the Fermi level in mid-gap (−1.18 eV at the valence-band top and −2.71 eV at the conduction-band bottom), with chemical potentials, counted from the elements at 0 K, of −2.05 eV for Ni and −6.02 eV for Mg, in equilibrium with solid MgSeO₃ (structure by analogy) and solid NiSeO₃ from the Materials Project. By these energies the crystal can't form from O₂ at 1000 K and 1 bar (−1.10 eV for O), so the growth that needs the least of that gas is taken, whether or not it is the best. Where the energy is below zero, the defect would form until it had moved the Fermi level.", "At a charge of +1 the defect can capture an electron from the conduction-band bottom, which frees 4.40 eV. Its luminescence isn't settled, since its levels aren't, so these numbers are only for information. The atoms then move, by 2.2 amu^½ Å in mass-weighted distance, and give 1.06 eV to phonons, so the emission peaks at 3.34 eV. Of that relaxation, 0.40 eV is the correction for the cell's size, mostly for the ions' polarisation beyond it. The motion and its forces are only those within the cell. By the forces that set off that motion, the phonons' mean energy is 78 meV, and so the Huang–Rhys factor is 14. That makes the band 0.68 eV wide at half its height in the cold, and 0.71 eV at 300 K. The two states' parabolas cross 2.6 eV up, which is the classical barrier to capture without light. Any error in HSE06's gap passes into these energies.", "At a charge of −2, −3 and −4 at least one starting structure didn't settle, or rearranged the whole cell, and is left out. Where Ni has a partly filled d or f shell, its levels are less sure, since r²SCAN misplaces such a shell. The spin isn't settled, since with three unpaired electrons the charge of +1 lies only about 0.12 eV higher than with one. That near the valence-band top, and at so high a charge, (+2/+1) may not lie in the gap at all, given the error of the correction for the cell's size.", "Another form of this crystal is 2 meV per atom lower, so this one may be unstable to a distortion that this supercell can't hold."]}, "run_times": {"this_property": ["Our DFT code, r²SCAN single point (24 atoms, 36 k-points): 13 s on 4 vCPUs (AMD EPYC).", "Our DFT code, HSE06 single point with band energies (24 atoms, 16 k-points, bands at 2 k-points): 80 s on 16 vCPUs (AMD EPYC).", "Our DFT code, r²SCAN single point with band energies (24 atoms, 90 k-points, bands at 4 k-points): 21 s on 4 vCPUs (AMD EPYC).", "Our DFT code, r²SCAN DFPT Γ-point phonons, permittivity and Born charges with their ground state (24 atoms, 36 k-points, further k-points of its own for the field's response): 57 s on 16 vCPUs (AMD EPYC).", "pydefect, finite-size charge corrections, 44 runs: 2 to 4 s each on 4 vCPUs, summing to 2.0 min.", "Its runs, timed or not, include those on the perfect crystal, and any on an element, but not those behind its hull of competing phases."]}}